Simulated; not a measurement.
{"formula": "K4Bi2O5", "space_group": "P-1", "property": "band gap under pressure", "method": {"name": "r²SCAN, from cells of slightly less and more volume with the shape and atoms relaxed, at 0 K", "program": "dft", "known_error": "In our tests of r²SCAN on nine mostly stiff crystals without moments, the gap's dE/d ln V was on average 1.0 eV from the measured one and its dE/dP 7 meV per GPa, though a soft crystal's error per GPa can be many times that."}, "notes": ["The slopes leave out spin–orbit coupling, which can change them."], "caution": "Some of these results are doubtful; see the notes after them.", "structure": {"cell": {"a": 5.702, "b": 9.52, "c": 9.787, "alpha": 106.47, "beta": 105.15, "gamma": 106.38}, "sites": [["K", "2i", 0.1008, 0.0079, 0.1847], ["K", "2i", 0.1077, 0.7009, 0.543], ["K", "2i", 0.1298, 0.3784, 0.8665], ["K", "2i", 0.3764, 0.7862, 0.9511], ["Bi", "2i", 0.3579, 0.4569, 0.2703], ["Bi", "2i", 0.3966, 0.1175, 0.6246], ["O", "2i", 0.1507, 0.2491, 0.0796], ["O", "2i", 0.2472, 0.8832, 0.3918], ["O", "2i", 0.2743, 0.5413, 0.6995], ["O", "2i", 0.3711, 0.9945, 0.7637], ["O", "2i", 0.3803, 0.6273, 0.1679]], "relaxed_in": "r²SCAN", "starting_structure": "a calculated one from the Materials Project"}, "values": {"gap_slope_with_pressure_meV_per_GPa": -7.8, "gap_slope_with_log_volume_eV": 0.24, "least_direct_gap_slope_with_log_volume_eV": 0.59, "hydrostatic_bulk_modulus_GPa": 30.0}, "ground_state": {"method": "r²SCAN", "program": "dft", "energy_above_hull_meV_per_atom": 3, "band_gap_eV": 3.01, "band_gap_with_spin_orbit_eV": 3.03, "magnetic_order": "none"}, "notes_on_the_results": {"notes": ["With 2% less and more volume (steps of 0.02 in ln V), and the shape and atoms relaxed, the pressure changes by +0.63 and −0.57 GPa, which is a bulk modulus of 30.0 GPa. Each 1% of volume changes a by 0.50%, b by 0.28% and c by 0.35%, and the angles too.", "The r²SCAN gap changes by −5 meV when squeezed and by +4 meV when stretched, so dE/d ln V is 0.24 eV and dE/dP is −7.8 meV per GPa.", "The least direct gap changes by −13 meV when squeezed and by +11 meV when stretched, so its dE/d ln V is 0.59 eV and its dE/dP is −19.6 meV per GPa.", "A slope of under 1 eV in the volume is within the method's error, so even its sign is unsure.", "The remaining notes are on the crystal's structure and ground state.", "Without spin–orbit coupling, a wide gap in r²SCAN of an oxide of Bi is typically within about 10% of the measured edge of absorption."]}, "run_times": {"this_property": ["r²SCAN relaxation in a fixed cell, 9 runs (22 atoms, 96 k-points): from 27 s (3 steps) to 54 s (5 steps) on 16 vCPUs (AMD EPYC), summing to 6.0 min.", "r²SCAN single point with band energies, 3 runs (22 atoms, 24 k-points, bands at 80 k-points): 15 to 18 s each on 16 vCPUs (AMD EPYC), summing to 50 s.", "Together these used 1.8 vCPU-hours."]}}